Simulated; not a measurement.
{"formula": "CaLa2Sn", "space_group": "P4/mmm", "property": "orbital make-up of the electronic states", "method": {"name": "r²SCAN, with Löwdin's projections of the states", "program": "our DFT code", "known_error": "In our tests on 61 crystals, our DFT code and VASP agreed within 0.05 eV on a centre and 1 point on a share nine times in ten, but another choice of orbitals often changes a share by 10 to 60% of itself, and typically moves a centre by 0.1 eV, or by 0.3 for an early metal's d and 0.7 for a metal's p."}, "notes": ["Our DFT code projects the states on free atoms' orbitals, made orthogonal by Löwdin's method, and our own script averages over energy, so counts and shares are approximate.", "A shell's centre is the mean energy of the middle 80% of its filled states, over all its element's atoms, and its marks are the means around their 10% and 90% points. Its count includes its share of the bonds, so a formally empty shell has one too.", "Energies are from the Fermi level, and states are counted down to −12 eV, or −17 for La 5d, Sn 5s and Sn 5p. A shell may have gaps between its marks, so its centre is a mean and needn't be a level. Weight in a distant band can pull a mark far out, and the centre too.", "Densities of states are of both spins, and are converged to about 5%, except beside narrow peaks and in dips. Those at the Fermi level are averaged over about 0.1 eV, so beside a steep edge they take in its tail.", "The rest of the states lies in shells that aren't named, such as most elements' outer s, or in no orbital, as between the atoms. Most metals' empty p shells aren't projected on, so their neighbours' counts and shares take in part of that weight.", "The empty d shell of Ca is projected on for the shares, and not for the counts.", "The d shells of Ca and La are wide enough to take in part of the neighbours' states, so their weight in the filled states and at the Fermi level can be too high.", "The f shell of La is empty in the free atom, so its count is mixed in from other states, and its weight in the filled states and at the Fermi level depends much on the projection.", "These states are calculated without spin–orbit coupling, which would split Sn 5p."], "structure": {"cell": {"a": 5.018, "c": 5.102}, "sites": [["Ca", "1a", 0, 0, 0], ["La", "2e", 0, 0.5, 0.5], ["Sn", "1c", 0.5, 0.5, 0]], "relaxed_in": "r²SCAN", "starting_structure": "a calculated one from the Alexandria database"}, "values": {"filled_shells": {"La 5d": {"electrons_per_atom": 2.5, "centre_eV": -1.26, "lower_mark_eV": -3.6, "upper_mark_eV": -0.2}, "La 4f": {"electrons_per_atom": 0.1, "centre_eV": -0.95, "lower_mark_eV": -2.4, "upper_mark_eV": -0.1}, "Sn 5s": {"electrons_per_atom": 1.4, "centre_eV": -7.17, "lower_mark_eV": -7.4, "upper_mark_eV": -6.6}, "Sn 5p": {"electrons_per_atom": 3.3, "centre_eV": -1.9, "lower_mark_eV": -2.8, "upper_mark_eV": -1.0}}, "states_at_the_fermi_level_per_eV_per_atom": 1.01, "mean_states_per_eV_per_atom_in_ranges_from_the_fermi_level": {"−1.5 to 0 eV": 0.77, "−0.3 to 0 eV": 0.9, "0 to 0.3 eV": 1.14, "0 to 1.5 eV": 1.3}, "shares_at_the_fermi_level_percent": {"La 5d": 70, "Ca 3d": 12, "La 4f": 6, "Sn 5p": 5, "the rest": 7}, "states_at_the_fermi_level_per_eV_per_atom_of_its_element": {"Ca 3d": 0.48, "La 5d": 1.41, "La 4f": 0.12, "Sn 5s": 0.008, "Sn 5p": 0.21}}, "ground_state": {"method": "r²SCAN", "program": "our DFT code", "energy_above_hull_meV_per_atom": 82, "magnetic_order": "none"}, "repeats": [{"of": "the analysis of the shells", "report": ["Our own script projected VASP's r²SCAN states of our DFT code's structure on free atoms' orbitals, made orthogonal by Löwdin's method, so counts and shares are approximate.", "Filled states per atom, of the shells that this analysis covers, with their centre, and in brackets their mean energies around the 10% and the 90% mark: La 5d, 2.5 electrons at −1.26 eV (−3.62 to −0.18); La 4f, 0.1 electrons at −0.97 eV (−2.49 to −0.13); Sn 5s, 1.4 electrons at −7.17 eV (−7.44 to −6.58); Sn 5p, 3.3 electrons at −1.90 eV (−2.80 to −1.01).", "Energies are from the Fermi level, and states are counted down to −12 eV, or −17 for La 5d, Sn 5s and Sn 5p. A shell may have gaps between its marks, and a little weight in a distant band can pull either one far out. The d shell of La is wide enough to take in part of its neighbours' states, so its count can be too high. The f shell of La is empty in the free atom, so what is counted in it is mixed in from other states, and depends much on the projection."]}, {"of": "the analysis of the Fermi level", "report": ["Our own script projected VASP's r²SCAN states of our DFT code's structure on free atoms' orbitals, made orthogonal by Löwdin's method, so counts and shares are approximate.", "States at the Fermi level, per eV and per atom of each element: Ca 3d 0.474, La 5d 1.390, La 4f 0.125, Sn 5s 0.007 and Sn 5p 0.208. So the states there are 12% Ca 3d, 70% La 5d, 6% La 4f, 5% Sn 5p and 7% in other orbitals. The d shells of Ca and La are wide enough to take in part of their neighbours' states, so their shares can be too high. The f shell of La is empty in the free atom, so its share depends much on the projection.", "All the states, of both spins, per eV and atom: 0.995 at the Fermi level. Below it they average 0.899 over 0.3 eV and 0.764 over 1.5 eV, and above it 1.139 and 1.297.", "Within 1.5 eV of the Fermi level, and averaged over about 0.1 eV, that density is highest (2.21) at the upper end of that range. It is lowest (0.62) at −1.15 eV."]}], "notes_on_the_results": {"notes": ["Within 1.5 eV of the Fermi level the density of states, per eV and atom and averaged over about 0.1 eV, is highest (2.26) at the upper end of that range. Within 1.5 eV of the Fermi level it is lowest (0.62) at −1.15 eV."]}, "run_times": {"this_property": ["Our DFT code, r²SCAN single point with density of states, 2 runs (4 atoms, 7×7×7 k-mesh, 13×13×13 k-mesh for the density of states): 20 to 28 s each on 4 vCPUs (AMD EPYC).", "Of these, the runs added for the analysis of the shells (methods run: r²SCAN) used 80 vCPU-seconds.", "Of these, the runs added for the analysis of the Fermi level (methods run: r²SCAN) used 1.9 vCPU-minutes.", "A calculation may also rest on runs that weren't added for it."]}}